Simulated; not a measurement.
{"formula": "C28H12F4I2N2", "space_group": "P-1", "property": "spin–orbit splittings at the band edges", "method": {"name": "r²SCAN with spin–orbit coupling", "program": "dft", "known_error": "In our tests on 11 semiconductors with no atom heavier than tellurium, r²SCAN's split-off energies were typically 5% under the measured ones (in Carrier and Wei, arXiv:cond-mat/0403409), while its gaps are usually too narrow, and its spin splittings have had only one test against measurement (Sakano et al., arXiv:1205.3005)."}, "notes": ["The bands, and so the gap, were made self-consistent with spin–orbit coupling, with no atom moved.", "The crystal has an inversion, which with time reversal keeps every level twofold, so no band's spins are split.", "Coordinates of k are in the reciprocal axes of the conventional cell."], "caution": "The crystal's structure or ground state is in some doubt; see the notes after the results.", "values": {"r²SCAN_gap_without_the_coupling_eV": 1.79, "r²SCAN_gap_with_the_coupling_eV": 1.73, "valence_top_at": "zone-boundary point k = (0, 0.5, 0.5)", "conduction_bottom_at": "Γ", "valence_spin_splitting_meV": 0, "valence_spin_splitting_coefficient_α_eV_Å": 0, "conduction_spin_splitting_meV": 0, "conduction_spin_splitting_coefficient_α_eV_Å": 0}, "structure": {"cell": {"a": 3.951, "b": 7.274, "c": 19.932, "alpha": 80.95, "beta": 84.55, "gamma": 82.56}, "sites": [["C", "2i", 0.0154, 0.0348, 0.0287], ["C", "2i", 0.0233, 0.0467, 0.2045], ["C", "2i", 0.0473, 0.0961, 0.0812], ["C", "2i", 0.0949, 0.1579, 0.1426], ["C", "2i", 0.199, 0.2497, 0.2676], ["C", "2i", 0.2249, 0.3319, 0.144], ["C", "2i", 0.2793, 0.377, 0.2088], ["C", "2i", 0.3008, 0.4578, 0.085], ["C", "2i", 0.3451, 0.3698, 0.5502], ["C", "2i", 0.4107, 0.5464, 0.2128], ["C", "2i", 0.4298, 0.6211, 0.0902], ["C", "2i", 0.4147, 0.3358, 0.4834], ["C", "2i", 0.4316, 0.5368, 0.5653], ["C", "2i", 0.4854, 0.6654, 0.1542], ["H", "2i", 0.0754, 0.0862, 0.7943], ["H", "2i", 0.2404, 0.28, 0.3176], ["H", "2i", 0.2528, 0.4251, 0.0358], ["H", "2i", 0.4502, 0.5801, 0.2624], ["H", "2i", 0.4874, 0.7188, 0.045], ["H", "2i", 0.4137, 0.2044, 0.8437], ["N", "2i", 0.074, 0.0916, 0.2653], ["I", "2i", 0.1458, 0.1705, 0.6262], ["F", "2i", 0.3314, 0.1805, 0.4643], ["F", "2i", 0.3699, 0.5785, 0.629]], "relaxed_in": "r²SCAN+rVV10", "starting_structure": "a measured one from the Crystallography Open Database"}, "ground_state": {"method": "r²SCAN+rVV10", "program": "dft", "energy_above_hull_meV_per_atom": 401, "magnetic_order": "none"}, "notes_on_the_results": {"notes": ["Without the coupling, neither edge is a threefold level that lies clear of the other bands, so no split-off energy is given.", "The remaining notes are on the crystal's structure and ground state.", "Its volume ends 7% smaller than in the measured structure from which it began. The calculation leaves out thermal and zero-point expansion.", "In our tests on crystals of molecules, so narrow a gap in r²SCAN+rVV10 was typically 25 to 40% narrower than HSE06's, which may itself be too narrow."]}, "run_times": {"this_property": ["r²SCAN single point, 2 runs (48 atoms): 13 s (80 k-points) and 17 s (18 k-points) on 16 vCPUs.", "r²SCAN single point with band energies, 2 runs (48 atoms, 18 k-points): 14 s (bands at 75 k-points) and 22 s (bands at 40 k-points) on 16 vCPUs.", "r²SCAN+SOC single point with band energies (48 atoms, 18 k-points, with a search for the band edges over many further k-points): 13 s on 16 vCPUs (AMD EPYC).", "Together these used 21 vCPU-minutes."]}}